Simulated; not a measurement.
{"formula": "C17H13NO2", "space_group": "P2_1", "property": "spin–orbit splittings at the band edges", "method": {"name": "r²SCAN with spin–orbit coupling", "program": "dft", "known_error": "In our tests on 11 semiconductors with no atom heavier than tellurium, r²SCAN's split-off energies were typically 5% under the measured ones (in Carrier and Wei, arXiv:cond-mat/0403409), while its gaps are usually too narrow, and its spin splittings have had only one test against measurement (Sakano et al., arXiv:1205.3005)."}, "notes": ["The bands, and so the gap, were made self-consistent with spin–orbit coupling, with no atom moved.", "Coordinates of k are in the reciprocal axes of the conventional cell.", "The remaining notes are on the crystal's structure and ground state.", "In a crystal of molecules, the gap in r²SCAN+rVV10 was typically 35 to 45% narrower than by G₀W₀ in our tests."], "caution": "The crystal's structure or ground state is in some doubt; see the notes after the results.", "values": {"r²SCAN_gap_without_the_coupling_eV": 2.04, "r²SCAN_gap_with_the_coupling_eV": 2.04, "valence_top_at": "near k = (0.08, 0, −0.5)", "conduction_bottom_at": "Γ", "valence_spin_splitting_meV": 0, "valence_spin_splitting_coefficient_α_eV_Å": "under 0.05", "conduction_spin_splitting_meV": 0, "conduction_spin_splitting_coefficient_α_eV_Å": "under 0.05"}, "structure": {"cell": {"a": 5.09, "b": 13.857, "c": 8.37, "beta": 101.45}, "sites": [["C", "2a", -0.0072, 0, 0.3035], ["C", "2a", -0.0666, 0.0559, 0.7521], ["C", "2a", 0.0611, 0.3389, 0.9264], ["C", "2a", 0.115, 0.6615, 0.6502], ["C", "2a", 0.1581, 0.8421, 0.2188], ["C", "2a", 0.1779, 0.9172, 0.3336], ["C", "2a", 0.2347, 0.4935, 0.8337], ["C", "2a", 0.2634, 0.4167, 0.9455], ["C", "2a", 0.3495, 0.7683, 0.2415], ["C", "2a", 0.4071, 0.6407, 0.7221], ["C", "2a", 0.4315, 0.5655, 0.852], ["C", "2a", 0.3243, 0.9856, 0.9077], ["C", "2a", 0.3845, 0.9148, 0.4714], ["C", "2a", 0.3507, 0.0622, 0.0188], ["C", "2a", 0.4835, 0.4127, 0.0736], ["C", "2a", 0.4307, 0.3402, 0.5056], ["C", "2a", 0.4477, 0.2666, 0.6215], ["H", "2a", 0.0237, 0.7028, 0.7374], ["H", "2a", 0.1719, 0.5636, 0.1469], ["H", "2a", 0.2072, 0.5392, 0.36], ["H", "2a", 0.0378, 0.1231, 0.7364], ["H", "2a", 0.0999, 0.7065, 0.5414], ["H", "2a", 0.2025, 0.1191, 0.008], ["H", "2a", 0.2713, 0.3394, 0.3979], ["H", "2a", 0.3049, 0.2076, 0.6027], ["H", "2a", 0.3357, 0.7133, 0.1481], ["H", "2a", 0.3929, 0.9722, 0.5597], ["H", "2a", 0.5144, 0.7061, 0.7696], ["H", "2a", 0.5064, 0.353, 0.1588], ["H", "2a", 0.5086, 0.6135, 0.6268], ["O", "2a", 0.0779, 0.2726, 1.0257], ["O", "2a", 0.1167, 0.9771, 0.7799], ["N", "2a", 0.0496, 0.0759, 0.3927]], "relaxed_in": "r²SCAN+rVV10", "starting_structure": "a measured one from the Crystallography Open Database"}, "ground_state": {"method": "r²SCAN+rVV10", "program": "dft", "energy_above_hull_meV_per_atom": 200, "magnetic_order": "none"}, "notes_on_the_results": {"notes": ["Without the coupling, neither edge is a threefold level that lies clear of the other bands, so no split-off energy is given.", "Spins at the valence edge: the band's two branches lie within 1 meV of each other. Near the zone-boundary point k = (0, 0, 0.5) they have no splitting that is linear in k, or one with a coefficient under 0.05 eV Å.", "Spins at the conduction edge: the band's two branches lie within 1 meV of each other. Near Γ they have no splitting that is linear in k, or one with a coefficient under 0.05 eV Å.", "The remaining notes are on the crystal's structure and ground state.", "The crystal's relaxation moved far from the starting structure.", "Its volume ends 8% smaller and its cell's c ends 7% shorter than in the measured structure from which it began. The calculation leaves out thermal and zero-point expansion."]}, "run_times": {"this_property": ["r²SCAN single point, 2 runs (66 atoms): 13 s (20 k-points) and 39 s (80 k-points) on 16 vCPUs (Intel Xeon).", "r²SCAN single point with band energies, 2 runs (66 atoms, 20 k-points): 13 s (bands at 32 k-points) and 16 s (bands at 55 k-points) on 16 vCPUs (AMD EPYC).", "r²SCAN+SOC single point with band energies (66 atoms, 20 k-points, with a search for the band edges over many further k-points): 72 s on 16 vCPUs (AMD EPYC).", "Together these used 41 vCPU-minutes."]}}